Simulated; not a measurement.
{"formula": "Hf3Zn5", "space_group": "Cmcm", "property": "Bader charges", "method": {"name": "r²SCAN, with Bader's analysis of the density", "program": "our DFT code", "known_error": "In our tests on over 100 crystals, our DFT code's and VASP's mean charges of an element differed by 0.01 e in the median, and by about 0.3 e at most, in perchlorates, where our DFT code's match a calculation with all the electrons."}, "notes": ["Sites are numbered by element in the order of the structure's list, and are given only where an element's atoms differ by 0.05 e or more.", "A Bader charge is not an oxidation state: in a salt it's usually smaller, and in an alloy it also counts how the atoms share the space.", "Our own script averages the atoms' charges, and gives any maximum of the density on a bond between two like atoms of a non-metal or metalloid to those atoms.", "Electrons between the atoms, as in an electride, count as an atom's unless the density has a maximum there.", "The values leave out spin–orbit coupling."], "values": {"mean_charges_e": {"Hf": 1.43, "Zn": -0.86}, "charges_of_unlike_sites_e": {"Zn1": -0.61, "Zn2": -0.94, "Zn3": -0.89}, "mean_basin_volumes_Å3": {"Hf": 15.6, "Zn": 17.6}}, "structure": {"cell": {"a": 8.745, "b": 6.709, "c": 9.173}, "sites": [["Hf", "4c", 0, 0.1432, 0.25], ["Hf", "8e", 0.2989, 0, 0], ["Zn", "4c", 0, 0.5415, 0.25], ["Zn", "8f", 0, 0.1782, 0.5487], ["Zn", "8g", 0.211, 0.8004, 0.25]], "relaxed_in": "r²SCAN", "starting_structure": "a calculated one from the Alexandria database"}, "ground_state": {"method": "r²SCAN", "program": "our DFT code", "energy_above_hull_meV_per_atom": 37, "magnetic_order": "none"}, "run_times": {"this_property": ["Our DFT code, r²SCAN single point with Bader charges (16 atoms, 360 k-points): 41 s on 16 vCPUs (Intel Xeon)."]}}